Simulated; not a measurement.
{"material": "amorphous Tm₀.₈Nb₀.₂O₁.₇ on InP", "family": "amorphous insulators on silicon, germanium and other cubic channels", "design": {"channel": "InP", "host": "Tm", "guest": "Nb", "share": 0.2, "nitrogen": 0}, "what": "one periodic stack of amorphous Tm₀.₈Nb₀.₂O₁.₇ and InP(001), with two interfaces", "formula": "In48Nb10Tm40O97P40", "method": "A stack is periodic, with two abrupt interfaces on InP(001), and has no native oxide, interlayer, hydrogen or fixed charge. Both of the channel's faces end in In. The insulator has just enough extra anions to take the electrons of the faces' cut bonds. The insulator was melted and quenched between the faces by the learned potential PET-MAD, with every mass set to 25 u, under restraints that keep the channel whole, its back bonds free of anions, the anions apart and the film unpolarised. Then r²SCAN relaxed it for up to about eight steps at one k-point, with the channel's inner planes held, and lined up the two sides by the potentials at their atoms. The insulator's edges are medians over 6 cells of the glass alone, which PET-MAD quenched and r²SCAN relaxed. They are from PBE0 with 1/ε∞ of exact exchange, in one snapshot of PET-MAD's zero-point and 300 K vibrations. The channel's edges are HSE06's at r²SCAN's lattice, with the valence edge raised as spin–orbit coupling raises r²SCAN's. The code is our DFT code, but for the channel's lattice and spin–orbit shift and the glass's ε∞, which are VASP's.", "check_against_measurements": {"summary": "This method failed its check, against internal photoemission from one group on 12 channels and photoemission from seven groups on silicon. Between channels, a change in the insulator's conduction edge over the channel's valence edge was 0.68 eV off (root mean square), where 0.5 was allowed and predicting no change gives 0.70. A change of insulator was 0.69 eV off for electrons, against 0.64, and 0.87 for holes, against 0.92. Without silica, both were about twice as far off as predicting no change. Against internal photoemission, the conduction edges of insulators other than silica lay 0.5 eV too low on silicon, on average, and 0.5 eV too high on germanium. Barriers for holes were 0.7 eV too high on average, and Al₂O₃'s and HfO₂'s on silicon 0.9 to 2.3 eV too high. Nine of the alloy channels weren't compared, SiGe among them. The channel's gap, which the barrier for electrons subtracts, is unchecked, as are the density, the permittivity and the bonds.", "properties": {}}, "known_limit": "Where our DFT code holds a lanthanide's 4f shell in the core, it uses pslibrary's PAW files with an added f projector. That projector was set by agreement with VASP, so a repeat in VASP isn't wholly independent.", "caveats": ["The potential feels no long-range field, and it sets where the ions near the interface end up, and so the interface's dipole. Melting eight pairs again in r²SCAN moved their mean barriers by up to 0.7 eV, and the standard errors leave that out.", "A stack has a gap if r²SCAN gives it over 0.3 eV at its one k-point. The others are averaged in, and the mean is unsound if they are the majority.", "The learned potential treated Tm as Lu. DFT has Tm with its 4f shell in the core, so the edges leave out any 4f levels.", "By our own rule, a cell is partly crystallised if its cations' strongest Bragg peak is over half a perfect crystal's. Glassy ones have 0.15 to 0.4 of it, and some lie between.", "The hybrid's gaps of these glasses can miss those of real films by about 2 eV either way. Silica's is 9.9 eV against a measured 8.9 (Afanas'ev and Stesmans, 2000)."], "this_stack": {"electron_barrier_ev": 2.305, "hole_barrier_ev": 1.677, "r2scan_gap_at_one_k_point_ev": 1.842}, "mean_of_all_stacks": {"electron_barrier_ev": 2.134, "hole_barrier_ev": 1.851, "percent_with_a_gap": 100.0}, "partly_crystallised": false, "strongest_bragg_peak_of_the_cations": 0.235, "mean_atom_of_the_channel_faces": {"bonds_to_insulator_anions": 2.438, "bonds_to_insulator_cations": 0.0, "bonds_along_the_face": 0.0, "share_with_under_four_bonds": 0.0}, "largest_force_left_ev_angstrom": 0.28, "quench_ps": 14.7, "structure_from_learned_potential": {"lattice_angstrom": [[11.81, 0.0, 0.0], [0.0, 11.81, 0.0], [0.0, 0.0, 31.805]], "sites_fractional": [["In", 0.0335, 0.0286, 0.4621], ["In", 0.2334, 0.2629, 0.4553], ["In", 0.0081, 0.5263, 0.4549], ["In", 0.2264, 0.7368, 0.4715], ["In", 0.5208, 0.0293, 0.4592], ["In", 0.7409, 0.2537, 0.4748], ["In", 0.4974, 0.5037, 0.4676], ["In", 0.7135, 0.7575, 0.4567], ["P", 0.1168, 0.3899, 0.4105], ["P", 0.372, 0.1324, 0.418], ["P", 0.1293, 0.8753, 0.4202], ["P", 0.3676, 0.6308, 0.4226], ["P", 0.6234, 0.3744, 0.4207], ["P", 0.8745, 0.1323, 0.4215], ["P", 0.6129, 0.8879, 0.4102], ["P", 0.8629, 0.6392, 0.4156], ["In", 0.9943, 0.2484, 0.3704], ["In", 0.253, 0.9993, 0.3714], ["In", 0.001, 0.7549, 0.3709], ["In", 0.2573, 0.5077, 0.3702], ["In", 0.503, 0.2543, 0.3713], ["In", 0.7582, 0.0078, 0.3709], ["In", 0.4921, 0.7464, 0.3707], ["In", 0.7467, 0.497, 0.3719], ["P", 0.125, 0.125, 0.3249], ["P", 0.375, 0.375, 0.3249], ["P", 0.125, 0.625, 0.3249], ["P", 0.375, 0.875, 0.3249], ["P", 0.625, 0.125, 0.3249], ["P", 0.875, 0.375, 0.3249], ["P", 0.625, 0.625, 0.3249], ["P", 0.875, 0.875, 0.3249], ["In", 0.0, 0.0, 0.2785], ["In", 0.25, 0.25, 0.2785], ["In", 0.0, 0.5, 0.2785], ["In", 0.25, 0.75, 0.2785], ["In", 0.5, 0.0, 0.2785], ["In", 0.75, 0.25, 0.2785], ["In", 0.5, 0.5, 0.2785], ["In", 0.75, 0.75, 0.2785], ["P", 0.125, 0.375, 0.2321], ["P", 0.375, 0.125, 0.2321], ["P", 0.125, 0.875, 0.2321], ["P", 0.375, 0.625, 0.2321], ["P", 0.625, 0.375, 0.2321], ["P", 0.875, 0.125, 0.2321], ["P", 0.625, 0.875, 0.2321], ["P", 0.875, 0.625, 0.2321], ["In", 0.0, 0.25, 0.1857], ["In", 0.25, 0.0, 0.1857], ["In", 0.0, 0.75, 0.1857], ["In", 0.25, 0.5, 0.1857], ["In", 0.5, 0.25, 0.1857], ["In", 0.75, 0.0, 0.1857], ["In", 0.5, 0.75, 0.1857], ["In", 0.75, 0.5, 0.1857], ["P", 0.125, 0.125, 0.1392], ["P", 0.375, 0.375, 0.1392], ["P", 0.125, 0.625, 0.1392], ["P", 0.375, 0.875, 0.1392], ["P", 0.625, 0.125, 0.1392], ["P", 0.875, 0.375, 0.1392], ["P", 0.625, 0.625, 0.1392], ["P", 0.875, 0.875, 0.1392], ["In", 0.9989, 0.0002, 0.0941], ["In", 0.2542, 0.2475, 0.0928], ["In", 0.0001, 0.4994, 0.093], ["In", 0.2514, 0.7492, 0.0911], ["In", 0.4994, 0.0012, 0.0926], ["In", 0.7495, 0.2517, 0.0931], ["In", 0.4929, 0.5048, 0.0885], ["In", 0.7531, 0.7481, 0.0944], ["P", 0.1211, 0.3665, 0.0452], ["P", 0.3754, 0.1244, 0.0452], ["P", 0.1241, 0.8796, 0.0464], ["P", 0.3677, 0.6348, 0.0376], ["P", 0.6217, 0.366, 0.0455], ["P", 0.8758, 0.1235, 0.0471], ["P", 0.6309, 0.8743, 0.0494], ["P", 0.8857, 0.6339, 0.0465], ["In", 0.0279, 0.2091, 0.0022], ["In", 0.2563, 0.9929, 0.9992], ["In", 0.0089, 0.7615, 0.9967], ["In", 0.2271, 0.4895, 0.9946], ["In", 0.5004, 0.2387, 0.9936], ["In", 0.7372, 0.0129, 0.0017], ["In", 0.5185, 0.7806, 0.9908], ["In", 0.7408, 0.5137, 0.0105], ["O", 0.3424, 0.3901, 0.4799], ["Tm", 0.7951, 0.0149, 0.5213], ["Nb", 0.481, 0.2433, 0.7794], ["O", 0.2947, 0.8085, 0.5235], ["Nb", 0.4081, 0.8811, 0.5558], ["O", 0.7119, 0.9411, 0.6684], ["O", 0.5026, 0.6284, 0.8295], ["O", 0.4504, 0.7213, 0.5762], ["Tm", 0.6549, 0.9873, 0.8208], ["O", 0.2844, 0.832, 0.8663], ["O", 0.0818, 0.3679, 0.8694], ["O", 0.3061, 0.55, 0.9389], ["O", 0.3306, 0.2874, 0.5653], ["O", 0.5382, 0.2999, 0.8338], ["Tm", 0.2275, 0.5266, 0.6393], ["Tm", 0.2562, 0.1511, 0.598], ["O", 0.2854, 0.109, 0.8832], ["O", 0.3033, 0.5188, 0.7053], ["Tm", 0.7359, 0.3457, 0.7047], ["O", 0.0194, 0.8292, 0.5891], ["O", 0.8433, 0.1972, 0.5298], ["O", 0.3721, 0.169, 0.8096], ["Tm", 0.0151, 0.2425, 0.5393], ["O", 0.8936, 0.3174, 0.7959], ["O", 0.9772, 0.052, 0.768], ["O", 0.467, 0.1972, 0.9311], ["O", 0.2601, 0.3278, 0.9193], ["O", 0.4101, 0.2043, 0.725], ["Nb", 0.4715, 0.5256, 0.9559], ["O", 0.0964, 0.5901, 0.7843], ["Tm", 0.2428, 0.286, 0.7046], ["O", 0.3081, 0.6783, 0.7753], ["O", 0.3027, 0.4308, 0.8446], ["O", 0.8166, 0.0136, 0.9431], ["O", 0.7651, 0.987, 0.7501], ["O", 0.3297, 0.217, 0.6499], ["O", 0.7124, 0.7, 0.8809], ["Tm", 0.038, 0.7378, 0.6461], ["Tm", 0.4868, 0.5507, 0.6894], ["Tm", 0.9772, 0.9957, 0.605], ["O", 0.9815, 0.2572, 0.9409], ["O", 0.5718, 0.1003, 0.7679], ["Tm", 0.8547, 0.8744, 0.7031], ["O", 0.6967, 0.3722, 0.5206], ["Tm", 0.9744, 0.4033, 0.6545], ["O", 0.836, 0.3195, 0.8859], ["O", 0.6802, 0.179, 0.6908], ["Tm", 0.2646, 0.7381, 0.7103], ["O", 0.1399, 0.3779, 0.5233], ["O", 0.0746, 0.7564, 0.7191], ["O", 0.5669, 0.3911, 0.6837], ["O", 0.0136, 0.0851, 0.8721], ["O", 0.412, 0.4065, 0.9878], ["Nb", 0.9752, 0.6429, 0.7476], ["O", 0.5954, 0.5996, 0.9847], ["Tm", 0.9899, 0.4518, 0.8159], ["Tm", 0.7616, 0.5368, 0.5177], ["O", 0.9566, 0.5398, 0.7063], ["O", 0.0027, 0.7742, 0.8459], ["O", 0.9952, 0.9424, 0.6701], ["O", 0.3235, 0.9969, 0.5782], ["O", 0.6576, 0.1006, 0.4884], ["O", 0.6142, 0.8718, 0.9465], ["Tm", 0.7338, 0.3038, 0.8291], ["Tm", 0.4975, 0.7613, 0.7693], ["O", 0.477, 0.6707, 0.9193], ["O", 0.0323, 0.5645, 0.6231], ["Tm", 0.7521, 0.3231, 0.5815], ["Nb", 0.2069, 0.4562, 0.8896], ["O", 0.3726, 0.8921, 0.9612], ["O", 0.9016, 0.7596, 0.9454], ["O", 0.7414, 0.1333, 0.8474], ["O", 0.8042, 0.0129, 0.587], ["Tm", 0.3396, 0.985, 0.8371], ["O", 0.4169, 0.5102, 0.6239], ["O", 0.0768, 0.6567, 0.4982], ["O", 0.5355, 0.9077, 0.5994], ["O", 0.438, 0.7317, 0.6963], ["O", 0.1525, 0.9182, 0.7964], ["O", 0.4206, 0.3957, 0.768], ["O", 0.8331, 0.4611, 0.9589], ["Tm", 0.2964, 0.7405, 0.9211], ["Tm", 0.9881, 0.96, 0.8247], ["Tm", 0.1059, 0.973, 0.7289], ["O", 0.1447, 0.1058, 0.9698], ["Tm", 0.0314, 0.5143, 0.5575], ["O", 0.5982, 0.0947, 0.9814], ["O", 0.9447, 0.3642, 0.585], ["Tm", 0.5002, 0.015, 0.9302], ["O", 0.7876, 0.4332, 0.6434], ["Tm", 0.8587, 0.1377, 0.8976], ["O", 0.4019, 0.9159, 0.7813], ["Tm", 0.505, 0.2368, 0.6604], ["O", 0.9213, 0.4543, 0.5035], ["O", 0.4469, 0.5079, 0.5352], ["O", 0.6214, 0.2172, 0.6057], ["O", 0.1498, 0.1435, 0.719], ["O", 0.1372, 0.3611, 0.7623], ["Nb", 0.5917, 0.601, 0.8752], ["O", 0.5794, 0.6034, 0.7435], ["O", 0.5137, 0.0484, 0.67], ["O", 0.1821, 0.6197, 0.874], ["O", 0.9294, 0.5307, 0.8767], ["O", 0.885, 0.7813, 0.7596], ["Tm", 0.5529, 0.824, 0.6597], ["O", 0.9732, 0.971, 0.5205], ["Tm", 0.5675, 0.4847, 0.7891], ["O", 0.0779, 0.491, 0.9397], ["O", 0.8739, 0.5804, 0.7903], ["O", 0.8111, 0.9098, 0.8519], ["Tm", 0.1836, 0.7497, 0.8194], ["O", 0.5427, 0.4602, 0.9111], ["Tm", 0.3945, 0.2564, 0.8761], ["O", 0.8745, 0.6319, 0.5605], ["O", 0.5535, 0.9011, 0.7237], ["Tm", 0.0022, 0.2271, 0.7515], ["O", 0.6752, 0.4918, 0.8447], ["Nb", 0.6503, 0.0374, 0.7171], ["O", 0.0787, 0.1387, 0.5893], ["O", 0.4923, 0.9358, 0.5125], ["Tm", 0.2633, 0.4942, 0.7729], ["O", 0.6475, 0.8107, 0.8017], ["O", 0.9092, 0.2864, 0.7001], ["Nb", 0.9332, 0.4139, 0.9191], ["Tm", 0.7724, 0.8529, 0.9161], ["O", 0.2238, 0.5298, 0.5706], ["O", 0.8552, 0.7314, 0.6632], ["Tm", 0.3956, 0.0126, 0.7252], ["O", 0.1197, 0.1635, 0.4886], ["Nb", 0.2939, 0.4155, 0.5377], ["O", 0.6317, 0.6201, 0.4838], ["O", 0.6638, 0.5286, 0.5757], ["Tm", 0.645, 0.0418, 0.6157], ["Tm", 0.0198, 0.6762, 0.9025], ["Nb", 0.5102, 0.5819, 0.5857], ["O", 0.5136, 0.9952, 0.8641], ["O", 0.2113, 0.6992, 0.6497], ["Tm", 0.139, 0.179, 0.9074], ["O", 0.7953, 0.8329, 0.5063], ["O", 0.2635, 0.9171, 0.7032], ["O", 0.6017, 0.6518, 0.6392], ["O", 0.1376, 0.7367, 0.9521], ["Tm", 0.9576, 0.7819, 0.5305], ["Tm", 0.8041, 0.7408, 0.8187], ["O", 0.6531, 0.3344, 0.7663], ["O", 0.1496, 0.3711, 0.6572], ["Tm", 0.7805, 0.6053, 0.624]]}, "structure_after_r2scan": {"lattice_angstrom": [[11.81, 0.0, 0.0], [0.0, 11.81, 0.0], [0.0, 0.0, 31.805]], "sites_fractional": [["In", 0.0352, 0.0208, 0.4628], ["In", 0.2333, 0.262, 0.4573], ["In", 0.0118, 0.5225, 0.4564], ["In", 0.2338, 0.7319, 0.4745], ["In", 0.5218, 0.0251, 0.4626], ["In", 0.7479, 0.2477, 0.4774], ["In", 0.5025, 0.4968, 0.4707], ["In", 0.7147, 0.7493, 0.4577], ["P", 0.1184, 0.3871, 0.4108], ["P", 0.3741, 0.1307, 0.4201], ["P", 0.135, 0.8694, 0.4213], ["P", 0.3723, 0.6255, 0.4244], ["P", 0.6275, 0.3698, 0.4225], ["P", 0.877, 0.1281, 0.4221], ["P", 0.6129, 0.8842, 0.4123], ["P", 0.8665, 0.6362, 0.4159], ["In", 0.9937, 0.2465, 0.3709], ["In", 0.2541, 0.9995, 0.3725], ["In", 0.0022, 0.7547, 0.3715], ["In", 0.2582, 0.5074, 0.371], ["In", 0.5035, 0.2535, 0.3726], ["In", 0.7566, 0.0058, 0.3719], ["In", 0.4913, 0.7452, 0.3717], ["In", 0.7461, 0.4956, 0.3728], ["P", 0.125, 0.125, 0.3249], ["P", 0.375, 0.375, 0.3249], ["P", 0.125, 0.625, 0.3249], ["P", 0.375, 0.875, 0.3249], ["P", 0.625, 0.125, 0.3249], ["P", 0.875, 0.375, 0.3249], ["P", 0.625, 0.625, 0.3249], ["P", 0.875, 0.875, 0.3249], ["In", 0.0, 0.0, 0.2785], ["In", 0.25, 0.25, 0.2785], ["In", 0.0, 0.5, 0.2785], ["In", 0.25, 0.75, 0.2785], ["In", 0.5, 0.0, 0.2785], ["In", 0.75, 0.25, 0.2785], ["In", 0.5, 0.5, 0.2785], ["In", 0.75, 0.75, 0.2785], ["P", 0.125, 0.375, 0.2321], ["P", 0.375, 0.125, 0.2321], ["P", 0.125, 0.875, 0.2321], ["P", 0.375, 0.625, 0.2321], ["P", 0.625, 0.375, 0.2321], ["P", 0.875, 0.125, 0.2321], ["P", 0.625, 0.875, 0.2321], ["P", 0.875, 0.625, 0.2321], ["In", 0.0, 0.25, 0.1857], ["In", 0.25, 0.0, 0.1857], ["In", 0.0, 0.75, 0.1857], ["In", 0.25, 0.5, 0.1857], ["In", 0.5, 0.25, 0.1857], ["In", 0.75, 0.0, 0.1857], ["In", 0.5, 0.75, 0.1857], ["In", 0.75, 0.5, 0.1857], ["P", 0.125, 0.125, 0.1392], ["P", 0.375, 0.375, 0.1392], ["P", 0.125, 0.625, 0.1392], ["P", 0.375, 0.875, 0.1392], ["P", 0.625, 0.125, 0.1392], ["P", 0.875, 0.375, 0.1392], ["P", 0.625, 0.625, 0.1392], ["P", 0.875, 0.875, 0.1392], ["In", 0.9992, 0.0011, 0.0937], ["In", 0.2504, 0.2519, 0.091], ["In", 0.0037, 0.4938, 0.0922], ["In", 0.2558, 0.7451, 0.0914], ["In", 0.5021, 0.9989, 0.0912], ["In", 0.7572, 0.2443, 0.0935], ["In", 0.4956, 0.5015, 0.0876], ["In", 0.7555, 0.7435, 0.0943], ["P", 0.1227, 0.3732, 0.04], ["P", 0.3753, 0.1261, 0.0462], ["P", 0.1285, 0.8787, 0.0484], ["P", 0.3708, 0.6309, 0.0372], ["P", 0.6307, 0.3606, 0.0475], ["P", 0.8782, 0.1202, 0.0443], ["P", 0.6338, 0.8674, 0.0498], ["P", 0.8855, 0.6264, 0.0458], ["In", 0.0261, 0.2123, 0.9975], ["In", 0.2614, 0.9899, 0.0013], ["In", 0.0117, 0.7587, 0.0014], ["In", 0.1975, 0.5291, 0.9904], ["In", 0.514, 0.2324, 0.9963], ["In", 0.7359, 0.0054, 0.9997], ["In", 0.5269, 0.7719, 0.9896], ["In", 0.7493, 0.4993, 0.0072], ["O", 0.3471, 0.3893, 0.4807], ["Tm", 0.7992, 0.0058, 0.5223], ["Nb", 0.4824, 0.2289, 0.779], ["O", 0.3092, 0.7973, 0.5265], ["Nb", 0.4199, 0.8706, 0.5604], ["O", 0.7306, 0.9255, 0.6746], ["O", 0.492, 0.6408, 0.8415], ["O", 0.4673, 0.7081, 0.5794], ["Tm", 0.6634, 0.973, 0.8227], ["O", 0.2801, 0.8257, 0.8696], ["O", 0.0895, 0.3934, 0.8588], ["O", 0.3121, 0.5346, 0.9377], ["O", 0.3301, 0.2673, 0.5624], ["O", 0.5303, 0.3025, 0.8364], ["Tm", 0.2348, 0.5122, 0.641], ["Tm", 0.2662, 0.1411, 0.6029], ["O", 0.3145, 0.0798, 0.8967], ["O", 0.2994, 0.5004, 0.7072], ["Tm", 0.7541, 0.3333, 0.7141], ["O", 0.0235, 0.815, 0.5902], ["O", 0.8541, 0.1847, 0.5295], ["O", 0.3801, 0.1512, 0.8159], ["Tm", 0.0238, 0.2331, 0.5404], ["O", 0.8616, 0.3131, 0.7784], ["O", 0.9753, 0.0197, 0.7565], ["O", 0.5004, 0.1957, 0.9317], ["O", 0.2551, 0.3093, 0.9093], ["O", 0.4164, 0.181, 0.7262], ["Nb", 0.4705, 0.517, 0.961], ["O", 0.0864, 0.5851, 0.7834], ["Tm", 0.259, 0.277, 0.7067], ["O", 0.3106, 0.655, 0.778], ["O", 0.3221, 0.449, 0.8413], ["O", 0.8169, 0.0257, 0.9412], ["O", 0.7649, 0.9748, 0.7592], ["O", 0.3494, 0.2204, 0.6512], ["O", 0.7247, 0.6969, 0.8882], ["Tm", 0.0524, 0.7321, 0.6489], ["Tm", 0.4892, 0.5232, 0.6985], ["Tm", 0.9885, 0.9837, 0.605], ["O", 0.9913, 0.2487, 0.933], ["O", 0.5668, 0.0771, 0.7701], ["Tm", 0.8785, 0.8816, 0.714], ["O", 0.7033, 0.3622, 0.524], ["Tm", 0.9854, 0.3845, 0.6552], ["O", 0.8659, 0.3168, 0.8702], ["O", 0.6931, 0.1651, 0.6983], ["Tm", 0.2775, 0.7207, 0.7128], ["O", 0.1467, 0.3713, 0.522], ["O", 0.0874, 0.7462, 0.7205], ["O", 0.5879, 0.3777, 0.686], ["O", 0.0259, 0.0731, 0.8653], ["O", 0.4273, 0.3919, 0.9892], ["Nb", 0.9691, 0.637, 0.7419], ["O", 0.6015, 0.5883, 0.988], ["Tm", 0.9768, 0.4357, 0.8055], ["Tm", 0.7659, 0.5286, 0.5212], ["O", 0.9717, 0.5058, 0.7109], ["O", 0.0094, 0.7659, 0.8492], ["O", 0.0131, 0.9252, 0.6693], ["O", 0.3316, 0.9805, 0.5853], ["O", 0.663, 0.0945, 0.4889], ["O", 0.6263, 0.8745, 0.9492], ["Tm", 0.7217, 0.3042, 0.8268], ["Tm", 0.5083, 0.7423, 0.7745], ["O", 0.4819, 0.6786, 0.9284], ["O", 0.0374, 0.5539, 0.6263], ["Tm", 0.7573, 0.3209, 0.5869], ["Nb", 0.2159, 0.4541, 0.8848], ["O", 0.3707, 0.8837, 0.9637], ["O", 0.9226, 0.7715, 0.9464], ["O", 0.7378, 0.134, 0.8448], ["O", 0.8145, 0.9961, 0.5881], ["Tm", 0.3535, 0.9716, 0.8409], ["O", 0.4271, 0.5012, 0.6292], ["O", 0.0828, 0.6498, 0.5001], ["O", 0.5485, 0.8953, 0.6032], ["O", 0.4523, 0.705, 0.7004], ["O", 0.1558, 0.9048, 0.794], ["O", 0.3944, 0.3668, 0.7663], ["O", 0.8347, 0.44, 0.9535], ["Tm", 0.3035, 0.7322, 0.9232], ["Tm", 0.9875, 0.9375, 0.819], ["Tm", 0.1284, 0.958, 0.7267], ["O", 0.1425, 0.0956, 0.971], ["Tm", 0.0378, 0.5071, 0.5594], ["O", 0.5812, 0.0719, 0.991], ["O", 0.951, 0.3556, 0.5858], ["Tm", 0.4967, 0.0085, 0.9327], ["O", 0.8, 0.424, 0.6485], ["Tm", 0.8694, 0.1315, 0.8903], ["O", 0.4033, 0.8901, 0.7852], ["Tm", 0.5245, 0.2229, 0.6648], ["O", 0.926, 0.4508, 0.5048], ["O", 0.4577, 0.4931, 0.5405], ["O", 0.6386, 0.2012, 0.6103], ["O", 0.1615, 0.1342, 0.7209], ["O", 0.1133, 0.3486, 0.7656], ["Nb", 0.5969, 0.6072, 0.8819], ["O", 0.5575, 0.5678, 0.7572], ["O", 0.5298, 0.0323, 0.6744], ["O", 0.1892, 0.6202, 0.8772], ["O", 0.9211, 0.5376, 0.8754], ["O", 0.9061, 0.7852, 0.7697], ["Tm", 0.5605, 0.8073, 0.6642], ["O", 0.9783, 0.9599, 0.5212], ["Tm", 0.5046, 0.4739, 0.8082], ["O", 0.0787, 0.4817, 0.9349], ["O", 0.8647, 0.5728, 0.7833], ["O", 0.8195, 0.9084, 0.854], ["Tm", 0.1864, 0.7393, 0.8202], ["O", 0.5442, 0.4655, 0.9137], ["Tm", 0.4063, 0.2381, 0.88], ["O", 0.8809, 0.6228, 0.5643], ["O", 0.5636, 0.8788, 0.7278], ["Tm", 0.0005, 0.2033, 0.7474], ["O", 0.6631, 0.4972, 0.846], ["Nb", 0.6587, 0.0213, 0.7212], ["O", 0.0895, 0.1285, 0.5899], ["O", 0.4985, 0.9361, 0.5176], ["Tm", 0.2431, 0.4822, 0.7725], ["O", 0.6591, 0.7897, 0.8066], ["O", 0.916, 0.2551, 0.6943], ["Nb", 0.9384, 0.4097, 0.9122], ["Tm", 0.7846, 0.8564, 0.9176], ["O", 0.2304, 0.5152, 0.5725], ["O", 0.8814, 0.7059, 0.683], ["Tm", 0.4112, 0.9926, 0.7303], ["O", 0.1217, 0.1557, 0.4881], ["Nb", 0.3021, 0.4043, 0.5389], ["O", 0.6363, 0.6119, 0.4864], ["O", 0.6775, 0.5101, 0.5817], ["Tm", 0.6624, 0.0252, 0.621], ["Tm", 0.0248, 0.6658, 0.9045], ["Nb", 0.5232, 0.5686, 0.5914], ["O", 0.523, 0.9776, 0.867], ["O", 0.2224, 0.6859, 0.6517], ["Tm", 0.1513, 0.1505, 0.9075], ["O", 0.7977, 0.8224, 0.5073], ["O", 0.2851, 0.8992, 0.702], ["O", 0.6209, 0.6418, 0.6429], ["O", 0.1469, 0.6923, 0.9634], ["Tm", 0.9606, 0.7716, 0.5315], ["Tm", 0.8152, 0.7162, 0.8233], ["O", 0.6257, 0.3098, 0.7679], ["O", 0.1607, 0.3517, 0.6573], ["Tm", 0.7979, 0.5937, 0.6308]]}, "definitions": "The barrier for holes is the channel's valence edge less the insulator's, and that for electrons is the insulator's conduction edge less the channel's. By our own rule, the glass's valence edge passes over one filled level for every 20 anions, which in oxides usually puts it 0.2 to 0.7 eV under the highest, and with nitrogen can put it further. Its conduction edge passes over up to as many empty levels that are spread over fewer than ten atoms.", "run_times": ["r²SCAN and HSE06 on the channel's crystal in our DFT code (8 atoms): 28 s on 16 vCPUs (AMD EPYC).", "melt, quench and vibrations of the glass with PET-MAD, 6 runs (97 atoms): 1,325 to 2,399 s each on 4 vCPUs (AMD EPYC, Intel Xeon).", "r²SCAN relaxation of the glass in our DFT code, 6 runs (97 atoms): 447 to 767 s each on 16 vCPUs (AMD EPYC, Intel Xeon).", "levels of the glass in our DFT code, once with HSE06 and twice with dielectric-dependent PBE0, 6 runs (97 atoms): 225 to 471 s each on 16 vCPUs (AMD EPYC, Intel Xeon).", "melt and quench of the insulator on the channel with PET-MAD, 10 runs (235 atoms): 542 to 2,800 s each on 16 vCPUs (AMD EPYC, Intel Xeon).", "r²SCAN relaxation of the stack in our DFT code, 10 runs (235 atoms): 263 to 876 s each on 16 vCPUs (AMD EPYC, Intel Xeon)."]}